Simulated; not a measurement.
{"formula": "BiInS3", "space_group": "P2_1/m", "property": "refractive index and optical absorption", "method": {"name": "r²SCAN with spin–orbit coupling, by independent particles, with the shift that would give HSE06's gap without the coupling, and without excitons, local fields or phonons", "program": "dft", "known_error": "In our tests it missed 15 measured gaps of compounds of Tl, Pb or Bi by 0.4 eV on average, mostly too low, and eight refractive indices were 4% too high."}, "notes": ["Each transition is smeared by 0.1 eV, which limits how well an onset is placed.", "The remaining notes are on the crystal's structure and ground state.", "Without spin–orbit coupling, the gap in r²SCAN+rVV10 of a compound of Pb, Bi or Po can be far wider than the real one, as it is in PbTe and Bi₂Te₃.", "With spin–orbit coupling a gap in r²SCAN+rVV10 is usually too narrow, so it needn't be nearer the real one than the gap without."], "caution": "Some of these results are doubtful; see the notes after them.", "values": {"refractive_index_at_long_wavelengths": 3.13, "electronic_permittivity": 9.83, "refractive_index_at_589_nm": 3.82, "refractive_index_at_589_nm_by_polarisation": {"nearly perpendicular to the bc plane": 3.49, "at 5° from c": 3.92, "along b": 4.02}, "birefringence_at_long_wavelengths": 0.299, "birefringence_at_589_nm": 0.525, "abbe_number": null, "onset_of_direct_absorption_at_1_per_μm_eV": 1.63, "onset_above_band_gap_eV": 0.16, "onset_of_direct_absorption_at_10_per_μm_eV": 2.11, "direct_absorption_at_589_nm_per_μm": 9.8, "efficiency_of_an_ideal_solar_cell_0.5_μm_thick_by_direct_absorption_percent": 25.9}, "structure": {"cell": {"a": 6.536, "b": 3.887, "c": 9.791, "beta": 92.63}, "sites": [["Bi", "2e", 0.1094, 0.25, 0.3512], ["In", "2e", 0.7438, 0.25, 0.9946], ["S", "2e", 0.0715, 0.25, 0.8511], ["S", "2e", 0.4267, 0.25, 0.1474], ["S", "2e", 0.7481, 0.25, 0.48]], "relaxed_in": "r²SCAN+rVV10", "starting_structure": "a calculated one from the Materials Project"}, "ground_state": {"method": "r²SCAN+rVV10", "program": "dft", "energy_above_hull_meV_per_atom": 29, "magnetic_order": "none"}, "notes_on_the_results": {"notes": ["Every transition is moved up by 0.37 eV, which without the coupling would make the least direct gap 2.17 eV, as in HSE06. The coupling narrows r²SCAN's least direct gap by 0.56 eV, to 1.24 eV, which the shift makes 1.61 eV. It narrows r²SCAN's band gap by 0.50 eV, and the same change turns the 1.97 eV in HSE06 into 1.47 eV.", "Some polarisation reaches 1 per μm at 1.61 eV, and at 1.70 eV all of them do, a spread of 0.09 eV. The first polarisation lies at 4° from c and the last at 13° from a, 83° apart.", "Up to 9 eV, the mean ε₂, smoothed, has peaks of 12 at 3.0 eV and 13 at 4.5 eV.", "Light of 589 nm lies above the direct gap, so the index there is the real part of a complex one, which we haven't tested and which can change fast with the wavelength. The mean index rises by 0.0680 from 656 to 486 nm, for an Abbe number of 41.5, which doesn't count, since the crystal absorbs at or near those wavelengths.", "Sunlight (AM1.5G) offers 30.1 mA/cm² above the band gap of 1.47 eV, of which a film 500 nm thick on a mirror, with no reflection at its front, absorbs 24.1 by direct transitions. With only the radiative loss of a perfect absorber with that gap, a film's efficiency would be 25.9%.", "Without the coupling, by the same functional and shift, absorption would reach 1 per μm at 2.34 eV, which is 0.37 eV above its band gap of 1.97 eV; the spread between polarisations would be 0.19 eV; the index at 589 nm would be 3.46; a film's efficiency would be 13.8%.", "The remaining notes are on the crystal's structure and ground state.", "The crystal lies 29 meV per atom above another structure of this formula, one built by analogy with a form of InSbS₃, in space group Pnma."]}, "run_times": {"this_property": ["r²SCAN single point, 2 runs (10 atoms): 4 s (36 k-points) and 13 s (150 k-points) on 4 vCPUs (AMD EPYC).", "r²SCAN single point with band energies (10 atoms, 36 k-points, bands at 102 k-points): 7 s on 16 vCPUs (AMD EPYC).", "r²SCAN single point with band energies, 3 runs (10 atoms, 36 k-points): from 9 s (bands at 25 k-points) to 11 s (bands at 46 k-points) on 4 vCPUs (AMD EPYC), summing to 30 s.", "HSE06 single point with band energies (10 atoms, 36 k-points, bands at 5 k-points): 77 s on 16 vCPUs (AMD EPYC).", "r²SCAN+SOC single point with band energies (10 atoms, 36 k-points, with a search for the band edges over many further k-points): 3.2 min on 16 vCPUs (AMD EPYC).", "r²SCAN+SOC single point with independent-particle optics (10 atoms, 72 k-points, 1,944-point k-mesh for the optics, 92 empty bands): 66 min on 16 vCPUs (AMD EPYC).", "r²SCAN single point with independent-particle optics (10 atoms, 72 k-points, 1,944-point k-mesh for the optics, 46 empty bands): 1.8 min on 16 vCPUs (AMD EPYC).", "r²SCAN single point with independent-particle optics (10 atoms, 60 k-points, 46 empty bands): 3.5 min on 4 vCPUs (AMD EPYC).", "Together these used 20 vCPU-hours."]}}